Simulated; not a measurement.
{"formula": "NaLi2IrCl6", "space_group": "R3", "property": "band gap", "method": {"name": "HSE06, without phonons or spin–orbit coupling, but for the values that name the coupling", "program": "dft", "known_error": "We have no test on such crystals, and in our tests on nine compounds of Pd, Pt or Ir without moments, none an oxide, fluoride or chloride, HSE06 missed the measured gap by 0.3 eV on average, either way."}, "notes": ["If this gap lies between the filled and the empty d levels of Ir, excitations within that shell can absorb light far below it.", "HSE06's band edges were sought on its k-mesh, at points where the ground state's bands lie at or near their edges, and where its own levels pointed to a narrower gap. So a place that symmetry doesn't fix is usually taken from those bands, and is only rough.", "The change that spin–orbit coupling makes to the gap is from HSE06 made self-consistent with it.", "Coordinates of k are in the reciprocal axes of the conventional cell."], "values": {"band_gap_eV": 3.68, "gap_type": "direct", "valence_top_at": "near k = (0.14, 0.29, 1.01)", "conduction_bottom_at": "near k = (0.14, 0.29, 1.01)", "least_direct_gap_eV": 3.68, "band_gap_with_spin_orbit_eV": 3.56, "least_direct_gap_with_spin_orbit_eV": 3.56}, "structure": {"cell": {"a": 6.354, "c": 17.605}, "sites": [["Na", "3a", 0, 0, 0], ["Li", "3a", 0, 0, 0.1896], ["Li", "3a", 0, 0, 0.7046], ["Ir", "3a", 0, 0, 0.5123], ["Cl", "9b", 0.0251, 0.3514, 0.1042], ["Cl", "9b", 0.0499, 0.6883, 0.2594]], "relaxed_in": "r²SCAN", "starting_structure": "a calculated one from the Alexandria database"}, "ground_state": {"method": "r²SCAN", "program": "dft", "energy_above_hull_meV_per_atom": 36, "band_gap_eV": 2.47, "band_gap_with_spin_orbit_eV": 2.33, "magnetic_order": "none"}, "notes_on_the_results": {"notes": ["The valence bands are as high at the zone-boundary point k = (0, 0.5, 1), to within 0.01 eV."]}, "run_times": {"this_property": ["HSE06 single point with band energies, 2 runs (10 atoms): 20 s (25 k-points, bands at 5 k-points) and 33 s (4×4×4 k-mesh, bands at 3 k-points) on 16 vCPUs (Intel Xeon).", "HSE06+SOC single point with band energies (10 atoms, 25 k-points, bands at 5 k-points): 2.0 min on 16 vCPUs (Intel Xeon).", "Together these used 46 vCPU-minutes."]}}